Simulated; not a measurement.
{"formula": "YNi2B2C", "space_group": "I4/mmm", "property": "electron–phonon coupling and superconductivity", "method": {"name": "Harmonic phonons and their coupling to the electrons by linear response in r²SCAN, without spin–orbit coupling, and then the isotropic Eliashberg equations, with an assumed μ* of 0.13, the conventional value (arXiv:cond-mat/9604124), which we take at the phonons' root mean square energy", "program": "dft", "known_error": "In our tests on 39 superconductors it gave 0.3 to 5.5 times the measured transition temperature, and typically 1.3 times, on 20 its λ was typically 1.5 times the value inferred from experiment, and a few metals that hardly superconduct, or don't, got transitions of up to 12 K."}, "notes": ["The mesh of phonons stands for a supercell 14 Å wide. The electrons' smearing of 0.4 eV, with which the phonons were calculated, can hide a weak charge-density wave. For the sums over the Fermi surface, the phonons and their coupling were interpolated onto a much denser mesh.", "In our test, V and two compounds of Ni got three to five times their measured transitions, and other crystals that are rich in V, Cr or Ni may too.", "Our own script gets the gap at 0 K, which is Δ and not 2Δ, from the isotropic transition by Mitrović's fit, the coherence length from that gap, and the penetration depth from λ and the plasma energy, as means over directions for a crystal without defects."], "caution": "Some of these results are doubtful; see the notes after them.", "values": {"electron_phonon_coupling_lambda": 0.75, "lambda_by_the_element_that_moves": {"Y": 0.19, "Ni": 0.29, "B": 0.18, "C": 0.09}, "three_lowest_branches_share_of_lambda_percent": 41, "most_strongly_coupled_share_of_the_zone_that_gives_half_of_lambda_percent": 40, "superconducting_temperature_K": 8.6, "superconducting_temperature_at_other_mu_star_K": {"0.10": 11, "0.16": 6.3}, "superconducting_temperature_anisotropic_K": 15, "superconducting_temperature_by_mcmillans_formula_K": 9.7, "superconducting_temperature_by_allen_and_dynes_formula_K": 10, "superconducting_gap_meV": 1.4, "gap_spread_percent": 120, "london_penetration_depth_nm": 55, "coherence_length_nm": 34, "sommerfeld_coefficient_with_phonon_enhancement_mJ_per_K2_per_mol_of_formula_units": 16, "states_of_both_spins_at_fermi_level_per_eV_per_atom": 0.64, "plasma_energy_eV": 4.8, "root_mean_square_fermi_speed_1e6_m_per_s": 0.38, "coupling_weighted_logarithmic_mean_phonon_energy_meV": 26, "coupling_weighted_root_mean_square_phonon_energy_meV": 39, "lambda_times_mean_square_phonon_energy_meV2": 1200, "phonon_energy_below_which_half_of_lambda_lies_meV": 23, "highest_phonon_energy_meV": 160}, "measured": ["The measured superconducting critical temperature is 15.56 K, from the heat capacity, on a polycrystal (Manalo et al., arXiv:cond-mat/9911305, 1999).", "The measured Sommerfeld coefficient is 19.7 mJ/K² per mole of formula units, at low temperatures, by heat capacity in 9 T, on a polycrystal (Manalo et al., arXiv:cond-mat/9911305, 1999).", "A measured coefficient includes the enhancement of the electrons' mass by phonons and by spin fluctuations.", "Measured: Sommerfeld coefficient 3.29 mJ/(K²·mol of atoms) (single crystal, normal state, from 8 T data at 3.5-20 K, heat-pulse thermal relaxation calorimetry).", "Measured: Sommerfeld coefficient 3.29 mJ/(K²·mol of atoms) (single crystal, normal state, from 8 T data, relaxation calorimetry).", "Measured: Sommerfeld coefficient 3.17 mJ/(K²·mol of atoms) (single crystal, normal state, heat capacity).", "Measured: plasma energy 4.25 eV (reflectance and EELS).", "Measured: plasma energy 4.25 eV (by reflectance and electron energy loss).", "Measured: superconducting temperature 15 K.", "Measured: superconducting temperature 15.5 K (body-centred tetragonal).", "Measured: superconducting temperature 15.9 K."], "structure": {"cell": {"a": 3.519, "c": 10.404}, "sites": [["Y", "2a", 0, 0, 0], ["Ni", "4d", 0, 0.5, 0.25], ["B", "4e", 0, 0, 0.3565], ["C", "2b", 0, 0, 0.5]], "relaxed_in": "r²SCAN", "starting_structure": "a calculated one from the Materials Project"}, "ground_state": {"method": "r²SCAN", "program": "dft", "energy_above_hull_meV_per_atom": 0, "magnetic_order": "none"}, "notes_on_the_results": {"notes": ["The density of states is averaged over much less than 0.1 eV, and a mean over that range differs from it.", "The anisotropic transition temperature is from equations that let the gap vary over the Fermi surface, and follow the density of states away from the Fermi level. At a quarter of that temperature, the middle 90% of the states at the Fermi level have gaps of 1.03 to 3.32 meV, a spread of 116% of their mean.", "With an eighth of the points on the mesh for the Fermi surface, λ comes out 2% higher, and the transition 0.5 K higher. The density of states on the mesh for the Fermi surface is 5% above the converged one, so λ is probably about as much too high. The figure that is given for the states at the Fermi level is the converged one, and not the mesh's. The phonons' own mesh wasn't refined. At q = (0.5, 0, 0.5) in the reciprocal axes of the cell that is given, where a distortion would double the primitive cell, the phonons are merely interpolated, so an instability there could be missed.", "The Fermi level lies on a narrow peak, where the density of states is 45% above its mean over about 0.2 eV either way. The smeared phonons don't feel that peak, and scattering would wash it out, so λ may be too high. Spin fluctuations are left out, and if they are strong here they would lower the transition, or remove it."]}, "run_times": {"this_property": ["r²SCAN single point, 2 runs (6 atoms): 5 s (147 k-points) and 8 s (1,600 k-points) on 4 vCPUs (AMD EPYC).", "r²SCAN relaxation (6 atoms, 576 k-points, 4 steps): 9 s on 4 vCPUs (AMD EPYC).", "r²SCAN DFPT electron–phonon coupling with its ground state, Boltzmann resistivity and Eliashberg equations (6 atoms, 256 k-points, 32-point q-mesh, 6,912-point fine k- and q-mesh): 42 min on 16 vCPUs (AMD EPYC).", "Together these used 11 vCPU-hours."]}}